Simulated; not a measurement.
{"formula": "Y2CrC2", "space_group": "C2/m", "property": "relaxed structure and formation energy", "method": {"name": "r²SCAN", "program": "dft", "known_error": "On magnetic metals in our tests, it missed measured formation enthalpies by 0.08 eV per atom and volumes by 2% on average. Its competing phases and elements may have used any of our builds. Put on one zero, their energies agreed within 0.13 meV per atom in nine of ten, but about one magnetic run in fifty ended in another state."}, "notes": ["A learned potential took the relaxation's first steps, and DFT finished it. No distortion of lower symmetry was looked for, except any that an order of spins or orbitals brings, so the crystal may be unstable against one.", "The hull is built from a list of measured and predicted phases of these elements, in the same method. Most of those were relaxed by a learned potential and then loosely by DFT, which in a few left the potential's cell as it was.", "In our tests the cohesive energies of 22 transition metals missed by 0.4 eV per atom on average, and a compound carries its elements' errors in proportion.", "The states at the Fermi level are averaged over about 0.1 eV.", "A label such as Y1 counts that element's sites, in the structure's order.", "The formation energy is relative to hcp Y (ferromagnetic in r²SCAN, unlike the real metal; the moments lower that metal by about 40 meV per Y atom), antiferromagnetic bcc Cr and graphite.", "Our list of phases has no other structure of this formula, so none was compared.", "r²SCAN puts the magnetic metals Cr, Fe and Co too low in energy beside many of their compounds, so one that has been made can seem unstable, most of all where that element is among its competing phases. In our tests, the formation energies of CoSb, Co₂P, Zr₂Co, HfCo₂, FeGe, FeSi and Cr₃Si lay about 0.1 to 0.2 eV per atom above measured ones, but those of Pt's alloys with Cr or Fe (CrPt₃, FePt, FePt₃ and Fe₃Pt) lay about as far below.", "r²SCAN can give a metal moments that are too large, or that the real one lacks, and can choose the wrong order."], "values": {"formation_energy_eV_per_atom": -0.344, "energy_above_hull_meV_per_atom": 49, "cohesive_energy_eV_per_atom": 5.73, "band_gap_eV": 0.0, "states_at_fermi_level_per_eV_per_atom": 0.43, "unenhanced_sommerfeld_coefficient_mJ_per_K2_per_mol_of_atoms": 1.01, "density_g_per_cm3": 5.16, "volume_Å3_per_atom": 16.33, "magnetic_order": "antiferromagnetic", "kind_of_order_is_decided_in_this_method": true, "net_moment_μB_per_formula_unit": 0.0, "dimensions_of_bonding": 3, "is_polar": false, "nearest_neighbours_Å": {"Cr–C": 1.84, "Y–C": 2.41}, "neighbours": {"Y1": "4 C (1 at 2.41, 2 at 2.57 and 1 at 2.60 Å), 5 Cr (2 at 3.27, 2 at 3.36 and 1 at 3.44 Å) and 7 Y at 3.37 to 3.59 Å", "Y2": "5 C at 2.49 to 2.62 Å, 3 Cr (1 at 3.05 and 2 at 3.20 Å) and 6 Y at 3.44 to 3.59 Å", "Cr": "3 C (1 at 1.84, 1 at 1.89 and 1 at 1.99 Å), 1 Cr at 2.56 Å and 8 Y at 3.05 to 3.44 Å", "C1": "1 Cr at 1.84 Å and 5 Y at 2.41 to 2.62 Å", "C2": "2 Cr at 1.89 and 1.99 Å (82° apart) and 4 Y (1 at 2.49, 2 at 2.57 and 1 at 2.61 Å)"}, "lowest_mixture_of_other_formulas": [{"formula": "Y3CrC3", "space_group": "Cmcm", "share_of_atoms": 0.933, "formation_energy_eV_per_atom": -0.421, "structure_is_from": "Alexandria"}, {"formula": "Cr", "share_of_atoms": 0.067}], "energy_above_that_mixture_meV_per_atom": 49}, "structure": {"cell": {"a": 11.028, "b": 5.095, "c": 6.655, "beta": 119.13}, "sites": [["Y", "4i", 0.0323, 0, 0.2749], ["Y", "4i", 0.3201, 0, 0.8804], ["Cr", "4i", 0.3682, 0, 0.3715], ["C", "4i", 0.1916, 0, 0.1238], ["C", "4i", 0.4903, 0, 0.7117]], "relaxed_in": "r²SCAN", "before_relaxation": {"source": "a calculated one from the Alexandria database", "space_group": "C2/m", "cell": {"a": 10.982, "b": 5.078, "c": 6.655, "beta": 119.17}, "sites": [["Y", "4i", 0.0357, 0, 0.2783], ["Y", "4i", 0.3181, 0, 0.8809], ["Cr", "4i", 0.3657, 0, 0.371], ["C", "4i", 0.1888, 0, 0.1174], ["C", "4i", 0.4929, 0, 0.71]]}}, "notes_on_the_results": {"notes": ["Through its 4 C, Y1 shares edges with 5 Y, and corners with 4 Y (Y–C–Y 84 to 169°) and 6 Cr. Through its 5 C, Y2 shares edges with 7 Y and 1 Cr, and corners with 4 Y (Y–C–Y 84 to 175°) and 5 Cr. Through its 3 C, Cr shares edges with 1 Y and 1 Cr, and corners with 11 Y."]}, "run_times": {"relaxation_and_ground_state": ["The learned potential PET-OMat, first guess at the structure, which DFT may not use (10 atoms): 12 s on 4 vCPUs (AMD EPYC).", "r²SCAN single point, 2 runs (10 atoms): 13 s (288 k-points, light settings) and 17 s (60 k-points, spin-polarised) on 4 vCPUs (AMD EPYC).", "r²SCAN single point, 15 runs (spin-polarised): from 10 s (10 atoms, 240 k-points, light settings) to 37 s (20 atoms, 128 k-points, light settings) on 16 vCPUs, summing to 5.3 min.", "r²SCAN relaxation, 2 runs (spin-polarised): 21 s (20 atoms, 120 k-points, 5 steps) and 23 s (10 atoms, 240 k-points, 8 steps) on 16 vCPUs (AMD EPYC).", "r²SCAN single point, 6 runs (spin-polarised, light settings): from 37 s (10 atoms, 288 k-points) to 1.8 min (20 atoms, 144 k-points) on 16 vCPUs (AMD EPYC), summing to 6.6 min.", "r²SCAN single point with band energies (20 atoms, 280 k-points, bands at 220 k-points, spin-polarised): 65 s on 16 vCPUs (AMD EPYC).", "Together these used 3.7 vCPU-hours."]}}